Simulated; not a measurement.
{"formula": "Hf2ZrIrAg2Al3", "space_group": "Amm2", "property": "optical response and colour of a metal", "method": {"name": "r²SCAN", "program": "dft", "known_error": "In our tests on 21 metals, its reflectance near 633 nm missed the measured one by 4 percentage points in the median, but by 19 to 28 in copper, TiN and AuAl₂, and in an earlier test by 38 in VN."}, "notes": ["The spectrum is that of independent particles, without local fields or spin–orbit coupling. The free electrons' damping isn't calculated, but taken as 0.1 eV. The transitions between bands are smeared by 0.1 eV, and their lifetimes, which would smooth peaks and dips, are left out.", "A reflectance is a flat surface's at normal incidence, and the colour is that of its mirror reflection in daylight. They and ε are means over polarisations. The film is free-standing and has that mean ε, and the sunlight is AM1.5G. The sphere is far smaller than the wavelength, and a value for a range is a mean over photon energy. The dip is the lowest clear local minimum from 390 to 750 nm, and its place is only rough.", "r²SCAN puts the filled d bands of Ag too high, so any transitions from them begin too low, in a true metal by some tenths of an eV.", "The lowest plasmon is taken as the first energy at which ε₁ rises through zero with an ε₂ under 2, or under 5 if that zero is sharp. The strongest peak of energy loss can lie far higher. Over 8 eV ε₁ often grazes zero, so the plasmon can be many eV wide, and another zero could have counted. Its energy hasn't been tested against measurement."], "values": {"unscreened_plasma_energy_of_free_electrons_eV": 3.04, "least_unscreened_plasma_energy_over_polarisations_eV": 2.71, "polarisation_of_plasmon_and_onset": "along a", "lowest_plasmon_eV": 14.78, "interband_onset_eV": null, "reflectance_percent": {"450 nm": 48, "550 nm": 44, "633 nm": 50, "650 nm": 52}, "permittivity_at_633_nm": {"ε1": -0.52, "ε2": 16}, "dip_in_reflectance": {"wavelength_nm": 540, "reflectance_percent": 44}, "interband_ε2": {"0.5 eV": 47, "0.75 eV": 30, "1 eV": 29, "1.25 eV": 28, "1.5 eV": 24, "2 eV": 15, "3 eV": 12, "5 eV": 9.6}, "plasmonic_quality_−ε1/ε2_at_633_nm": 0.03, "colour_CIELAB": {"L*": 73, "a*": 4, "b*": -2, "C*": 5}, "sunlight_absorbed_by_an_opaque_piece_percent": 47, "daylight_through_a_10_nm_film_percent": 30, "width_of_hyperbolic_range_eV": 0.0, "absorption_of_a_small_sphere_in_water_um2_per_um3": {"400 to 700 nm": 16, "700 to 1350 nm": 5.6}, "mean_interband_ε2_from_800_to_2500_nm": 29}, "structure": {"cell": {"a": 4.186, "b": 11.633, "c": 6.656}, "sites": [["Hf", "4d", 0, 0.2027, 0], ["Zr", "2a", 0, 0, 0.3892], ["Ir", "2a", 0, 0, 0.8026], ["Ag", "4e", 0.5, 0.1689, 0.2968], ["Al", "2b", 0.5, 0, 0.0371], ["Al", "4e", 0.5, 0.1182, 0.678]], "relaxed_in": "r²SCAN", "starting_structure": "a calculated one from the Open Quantum Materials Database"}, "ground_state": {"method": "r²SCAN", "program": "dft", "energy_above_hull_meV_per_atom": 71, "magnetic_order": "none"}, "notes_on_the_results": {"notes": ["The free electrons' plasma energy is 3.04 eV (3.6 along a, 2.8 along b and 2.7 along c). The plasmon is given for light polarised along a, where the crystal conducts best. That polarisation's ε₁ first rises through zero at 1.32 eV, but with an ε₂ of 15 that is too damped to count as a plasmon. The lowest zero that is sharp, or has little loss, is the plasmon at 14.78 eV.", "For light polarised along a, the ε₂ of the transitions between bands is already over 1 at 0.3 eV, the lowest energy that is looked at, so no onset is given. A clear window, in which it stays under 1 just above the plasmon, is looked for only where the plasmon lies under 5 eV.", "At 633 nm, by axis, ε is 1.7 + 12i along a, −2.7 + 18i along b and −0.61 + 19i along c. Depending on the polarisation, it reflects 43% along a, 55% along b and 53% along c, a contrast of 13 points by the unrounded values.", "The absorption of a small sphere of it in water has no strong, clear peak between 0.5 and 5 eV, but rises to 48 μm² per μm³ by 5 eV. The sphere's plasmon needs ε₁ near −3.5 and a small ε₂.", "From 0.63 eV to 1.32 eV, ε₁ is negative for one polarisation and positive for another, and that is the widest of several such stretches. But to count as hyperbolic it has to be larger in size than ε₂ in both, and no such range is 0.05 eV wide. Within that stretch it comes nearest at 0.75 eV, where ε is −7.7 + 28i along a, 3.3 + 35i along b and 9.2 + 33i along c."]}, "run_times": {"this_property": ["r²SCAN single point with independent-particle optics (9 atoms, 420 k-points, 210-point k-mesh for the optics, 133 bands, k·p interpolation between the k-points): 2.0 min on 4 vCPUs (AMD EPYC)."]}}